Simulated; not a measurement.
{"formula": "C4H4CaO6", "space_group": "C2/c", "property": "band gap", "method": {"name": "HSE06, without phonons or spin–orbit coupling, but for the values that name the coupling", "program": "dft"}, "notes": ["HSE06's band edges were sought on its k-mesh, at points where the ground state's bands lie at or near their edges, and where its own levels pointed to a narrower gap. So a place that symmetry doesn't fix is usually taken from those bands, and is only rough.", "Coordinates of k are in the reciprocal axes of the conventional cell."], "values": {"band_gap_eV": 6.31, "gap_type": "indirect", "valence_top_at": "near k = (0, 0.5, 0)", "conduction_bottom_at": "Γ", "least_direct_gap_eV": 6.37, "least_direct_gap_at": "zone-boundary point k = (1, 0, 0)", "band_gap_with_spin_orbit_eV": 6.31}, "structure": {"cell": {"a": 17.462, "b": 7.839, "c": 9.404, "beta": 121.6}, "sites": [["Ca", "8f", 0.1249, 0.2308, 0.2989], ["H", "8f", 0.0745, 0.4044, 0.8511], ["H", "8f", 0.1313, 0.1044, 0.9347], ["H", "8f", 0.1549, 0.4186, 0.6509], ["H", "8f", 0.2298, 0.2237, 0.8866], ["C", "8f", 0.0262, 0.305, 0.5317], ["C", "8f", 0.1146, 0.351, 0.6906], ["C", "8f", 0.1656, 0.1863, 0.7763], ["C", "8f", 0.1886, 0.088, 0.6638], ["O", "8f", 0.0329, 0.2305, 0.419], ["O", "8f", 0.0482, 0.3393, 0.9859], ["O", "8f", 0.1048, 0.4605, 0.7988], ["O", "8f", 0.1152, 0.0805, 0.8193], ["O", "8f", 0.1695, 0.0676, 0.1419], ["O", "8f", 0.2261, 0.1683, 0.5999]], "relaxed_in": "r²SCAN+rVV10", "starting_structure": "a measured one from the Crystallography Open Database"}, "ground_state": {"method": "r²SCAN+rVV10", "program": "dft", "energy_above_hull_meV_per_atom": 133, "band_gap_eV": 4.99, "magnetic_order": "none"}, "notes_on_the_results": {"notes": ["Spin–orbit coupling doesn't change the gap in r²SCAN on this structure, and so is taken not to change HSE06's."], "on_the_method": {"known_error": "In our tests on 19 crystals other than halides to which it gave over 6 eV, HSE06 missed the measured gap, mostly an edge of absorption, by 0.65 eV on average, and was usually too narrow."}}, "run_times": {"this_property": ["HSE06 single point with band energies (60 atoms, 16 k-points, bands at 3 k-points): 43 s on 16 vCPUs (AMD EPYC).", "r²SCAN single point, 2 runs (60 atoms): 9 s (24 k-points) and 16 s (72 k-points) on 16 vCPUs (AMD EPYC).", "r²SCAN single point with band energies, 3 runs (60 atoms, 24 k-points): from 12 s (bands at 15 k-points) to 33 s (bands at 64 k-points) on 16 vCPUs (AMD EPYC), summing to 59 s.", "r²SCAN+SOC single point with band energies (60 atoms, 24 k-points, with a search for the band edges over many further k-points): 37 s on 16 vCPUs (AMD EPYC).", "Together these used 44 vCPU-minutes.", "Of these, the runs added for a study of the band edges with spin–orbit coupling (methods run: r²SCAN, r²SCAN+SOC) used 32 vCPU-minutes.", "A calculation may also rest on runs that weren't added for it."]}}